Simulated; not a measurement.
{"formula": "CaB6", "space_group": "Pm-3m", "property": "relaxed structure and ground state", "method": {"name": "vdW-DF-cx", "program": "VASP 6.6.1", "in_general": "The crystal is relaxed with density functional theory in VASP, a plane-wave PAW code, using vdW-DF-cx, a nonlocal van der Waals functional, with spin. DFT starts from a learned potential's guess (PET-MAD or PET-OMat) where that lies near the starting structure, and from the starting structure too where the guess goes far. A few collinear magnetic orders are tried wherever a moment survives, and the relaxation keeps the starting symmetry unless such an order lowers it. All this is at 0 K, for perfectly ordered crystals, without zero-point energy, spin–orbit coupling or a Hubbard U. VASP gives the energies, forces and stresses, and our own optimiser moves the atoms and the cell, with the stress corrected for the finite cutoff."}, "structure": {"cell": {"a": 4.141}, "sites": [["Ca", "1a", 0, 0, 0], ["B", "6f", 0.2008, 0.5, 0.5]], "relaxed_in": "vdW-DF-cx", "starting_structure": "a measured one from the Crystallography Open Database", "before_relaxation": {"space_group": "Pm-3m", "cell": {"a": 4.15}, "sites": [["Ca", "1a", 0, 0, 0], ["B", "6f", 0.2, 0.5, 0.5]]}}, "values": {"volume_Å3_per_atom": 10.14, "density_g_per_cm3": 2.45, "formation_energy_eV_per_atom": -0.409, "band_gap_eV": 0.0, "magnetic_order": "none"}, "measured": ["Measured at an unlisted temperature: a = 4.150 Å (Zeitschrift für Physikalische Chemie, Abteilung B: Chemie der Elementarprozesse, Aufbau der Materie 19, 314, 1932; COD 1010302). Cells that old were often given in kX units, and so may be 0.2% too short. The relaxed volume is 0.7% smaller. In the measured cell, the relaxed fractional coordinates put every atom within 0.01 Å of its measured place."], "notes_on_the_results": {"notes": ["Relaxed CaB₆: space group Pm-3m, 7 atoms in the primitive cell, 10.14 Å³ per atom, 2.45 g/cm³", "Neighbours: Ca has 24 B at 3.04 Å. B has 5 B (1 at 1.66 and 4 at 1.75 Å) and 4 Ca at 3.04 Å.", "Formation energy: −0.409 eV per atom, from fcc Ca (space group Fm-3m) and α-rhombohedral B (space group R-3m).", "Magnetism: no moments survive from a start with parallel spins.", "Band gap (vdW-DF-cx): none, as the valence and conduction bands overlap, by at least 0.07 eV. The density of states at the Fermi level, averaged over about 0.1 eV, is 0.03 per eV per atom."]}, "run_times": {"this_calculation": ["VASP, vdW-DF-cx single point, 2 runs (7 atoms): 13 s (5×5×5 k-mesh, spin-polarised, light settings) and 15 s (7×7×7 k-mesh) on 16 vCPUs (Intel Xeon).", "The learned potential PET-OMat, finite-difference Hessian to precondition DFT's relaxation (7 atoms): 10 s on 4 vCPUs (Intel Xeon).", "VASP, vdW-DF-cx relaxation (7 atoms, 7×7×7 k-mesh, 3 steps): 43 s on 16 vCPUs (Intel Xeon).", "VASP, vdW-DF-cx single point with band energies (7 atoms, 7×7×7 k-mesh, bands at 326 k-points): 43 s on 16 vCPUs (Intel Xeon).", "Together these used 31 vCPU-minutes."]}}